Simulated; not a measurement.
{"formula": "SmPd2Al3", "space_group": "P6/mmm", "property": "sound speeds, the Debye temperature, and rough estimates of the thermal conductivity", "method": {"name": "Christoffel's equation for sound, starting from the crystal as relaxed in r²SCAN", "program": "dft", "run_in": "r²SCAN", "by_quantity": ["Debye temperature, longitudinal speed of sound, transverse speed of sound: r²SCAN, from the elastic constants"], "in_general": "The elastic constants, from strained cells in the ground state's own method, give the speeds and the Debye temperature. Cahill's model gives the conductivity of a glass, and Slack's formula a rough one for the crystal, with no scattering calculated and the anharmonicity guessed from Poisson's ratio. In our test on 51 measured crystals, with r²SCAN's elastic constants, Slack's was typically off by a factor of 2.6, either way. The ground state's own program gives the stresses. Our own scripts fit the elastic constants to them, and apply the published formulas.", "caveats": ["Our PAW files hold the 4f electrons of Sm in the core, as those of a trivalent ion, so its 4f moments and levels are left out unless a method treats that shell by name."]}, "structure": {"cell": {"a": 5.409, "c": 4.213}, "sites": [["Sm", "1a", 0, 0, 0], ["Pd", "2c", "1/3", "2/3", 0], ["Al", "3g", 0.5, 0, 0.5]], "relaxed_in": "r²SCAN", "starting_structure": "a measured one from the Crystallography Open Database"}, "values": {"longitudinal_sound_speed_of_a_polycrystal_in_km/s": 5.5, "shear_sound_speed_of_a_polycrystal_in_km/s": 3.09, "Debye_mean_of_the_sound_speeds_in_km/s": 3.44, "highest_sound_speed_in_any_direction_in_km/s": 5.99, "lowest_sound_speed_in_any_direction_in_km/s": 2.95, "acoustic_impedance_of_a_polycrystal_in_MRayl": 38.0, "Debye_temperature_from_the_elastic_constants_in_K": 392, "least_lattice_thermal_conductivity_at_300_K_by_Cahill's_model_in_W/(m_K)": 0.86, "lattice_thermal_conductivity_at_300_K_by_Slack's_formula_in_W/(m_K)": null}, "notes_on_the_results": {"notes": ["Sound, from the elastic constants by the DFT code's r²SCAN: in a polycrystal 5.50 km/s lengthwise and 3.09 in shear, from a bulk modulus of 121 GPa, a shear modulus of 66.1 GPa and a density of 6.91 g/cm³. Its acoustic impedance is 38.0 MRayl.", "The three waves' speeds in km/s are 5.31, 3.13 and 2.95 along a; 5.99, 3.13 and 3.13 along c. Over all directions they range from 2.95 to 5.99.", "Debye temperature: 392 K, from a mean speed of 3.44 km/s, which is over the single crystal's directions and weights the slowest waves most.", "Cahill's model gives 0.86 W/(m K) at 300 K for the conductivity that its lattice would have as a glass, which is roughly the least that it could have.", "In r²SCAN it is a metal, whose electrons carry and scatter heat, so Slack's estimate is left out."]}, "run_times": {"this_calculation": ["r²SCAN relaxation in a fixed cell for the elastic constants, 4 runs (6 atoms, 2,704 k-points): from 9 s (1 step) to 93 s (3 steps) on 16 vCPUs, summing to 2.6 min."]}}